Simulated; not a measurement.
{"formula": "TiMnCu4In2", "space_group": "P4/mmm", "property": "magnetocrystalline anisotropy and orbital moments", "method": {"name": "r²SCAN with spin–orbit coupling, in the projected form, by second variation, summed by tetrahedra", "program": "dft", "known_error": "On 20 ferromagnetic metals in our tests, given their measured structures and orders, it had the measured easy direction for 16 and the anisotropy constant within a factor of two for 10, but another order can reverse its sign. r²SCAN has no unique form for spins that can tilt. On 60 random magnets with small cells, in the DFT code but with smearing, older PAW data and coarser k-meshes, the spin–orbit part in its multicollinear form, which we trust less, differed from the projected form's by a median of 21%, and had the other sign for 6. In the projected form, second variation came within 10% of self-consistent runs for 56 of the 58 of those that had both."}, "notes": ["The anisotropy is for 0 K, and includes the dipolar energy. We haven't tested the orbital moments against measurements.", "The remaining notes are on the crystal's structure and ground state.", "r²SCAN can give a metal moments that are too large, or that the real one lacks, and can choose the wrong order."], "caution": "Some of these results are doubtful; see the notes after them.", "structure": {"cell": {"a": 4.391, "c": 6.156}, "sites": [["Ti", "1a", 0, 0, 0], ["Mn", "1d", 0.5, 0.5, 0.5], ["Cu", "4i", 0, 0.5, 0.2493], ["In", "1b", 0, 0, 0.5], ["In", "1c", 0.5, 0.5, 0]], "relaxed_in": "r²SCAN", "starting_structure": "a calculated one from the Open Quantum Materials Database"}, "values": {"anisotropy_constant_MJ_per_m3": -0.029, "anisotropy_energy_meV_per_magnetic_atom": -0.021, "easy_plane_at_right_angles_to": "c", "direction_is_clear_of_the_k_point_error": true, "field_that_turns_it_out_of_the_plane_T": 0.17, "spin_magnetisation_T": 0.42, "orbital_moments_μB": {"spins along c": {"Ti": -0.003, "Mn": 0.01}, "spins along a": {"Ti": -0.005, "Mn": 0.01}}}, "ground_state": {"method": "r²SCAN", "program": "dft", "energy_above_hull_meV_per_atom": 26, "magnetic_order": "ferromagnetic"}, "notes_on_the_results": {"notes": ["Spin–orbit coupling is added to the collinear state by second variation. In r²SCAN the spin moments within atomic spheres are Ti 0.22, Mn 4.01 μB.", "The spins lie in the plane at right angles to c. Along c they cost 0.0215 meV per magnetic atom more, so K = −0.0290 MJ/m³, to within about 0.0078 from the k-points and how they are summed.", "In meV per magnetic atom, the energy along a less that along c is made of +0.0024 from spin–orbit coupling in second variation with smearing, −0.0040 from removing the smearing and −0.0199 from the dipolar fields between the atoms (without a sample's shape). Half the change in each element's spin–orbit energy is Ti −0.0149, Mn +0.0128, Cu −0.0176, In +0.0232. That splits what two elements cause together equally between them, and would add up to the first part if second order were exact. The shares leave out what removing the smearing adds, so they are at best a rough guide to which element causes the anisotropy.", "Orbital moments are means over a site's atoms, projected on orthogonalised (Löwdin) atomic orbitals, in second variation, and positive where parallel to the atom's spin.", "As a magnet it has no easy axis, and so no magnetic hardness.", "The elements' parts nearly cancel, so second variation may be far off a self-consistent result.", "The dipolar part is summed over the spin density of the run without spin–orbit coupling. It leaves out each atom's field on itself, taking an atom to be all the points that lie nearest to it. With touching spheres as the atoms, it would be −0.0202 meV per magnetic atom, in place of −0.0199.", "In its projected form, r²SCAN sees the spin density only along the direction that is being tested, so a tilt of the spins away from that direction has no exchange field.", "The finest k-mesh has 3,456 points. The directions' energies are summed on it by tetrahedra, which have no smearing but converge more slowly with the k-mesh. The density, the spin and orbital moments and the elements' shares have a Gaussian smearing of 0.1 eV. The PAW data and the cutoff, of 528 eV, are the defaults of the DFT code."]}, "run_times": {"this_property": ["r²SCAN single point (8 atoms, 432 k-points, spin-polarised): 18 s on 4 vCPUs (Intel Xeon).", "NumPy and SciPy, dipolar sum over the spin density: 4 s on 4 vCPUs (Intel Xeon).", "r²SCAN single point with force-theorem magnetic anisotropy, continued from the converged state (8 atoms, 432 k-points, 3,456-point k-mesh for the non-self-consistent bands, spin-polarised): 2.6 min on 4 vCPUs (Intel Xeon).", "Together these used 12 vCPU-minutes."]}}